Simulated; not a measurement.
{"formula": "YTaO4", "space_group": "C2/c", "property": "lattice thermal conductivity", "of": {"temperature_K": 600}, "method": {"name": "the phonons' Boltzmann equation with three-phonon, four-phonon and isotope scattering, and wave-like tunnelling between branches, on forces from r²SCAN", "program": "The DFT code, phono3py 4.13 and FourPhonon 1.3, with our own scripts for the force constants", "known_error": "In our test of r²SCAN near 300 K on 7 crystals with such strongly damped phonons, it was typically a factor of 1.4 from the measured value, and mostly too low."}, "notes": ["The crystal is taken as perfectly ordered, and any mixing of its elements on one kind of site, as in a solid solution, would usually lower the conductivity, and greatly if their masses differ widely.", "The conductivity is a mean over directions, for the perfect lattice as it is at 0 K, whether or not that survives to this temperature.", "The force constants were fitted to the forces in 118 randomly displaced supercells, with Born charges found by perturbation theory with r²SCAN.", "The strongest bonds set the cubic forces' share, which says little of a loosely held atom.", "The carriers' medians are weighted by the heat that each mode carries, and that of the free path needn't be the product of the other two. These medians follow whichever modes still carry the heat, so more scattering can raise them.", "Branches are counted from the lowest at each wavevector.", "The phonons' mesh has 770 wavevectors, and a listed mode's share of the heat is that of all its equivalent wavevectors together. The modes nearest Γ also stand for the longer waves that the mesh misses, so their shares, and those of the lowest frequencies, depend on the mesh.", "Tunnelling between branches is in the conductivity, and is left out of the shares of the heat and of the medians.", "The grains' walls are taken to scatter every phonon. The values by axis within one grain have the bulk crystal's tunnelling.", "An element's sites are numbered in the order in which the structure lists them.", "Wavevectors q are in the reciprocal axes of the conventional cell. After ≡ comes the shortest equivalent one.", "The values leave out spin–orbit coupling.", "The remaining notes are on the crystal's structure and ground state.", "In a wide-gap oxide of Ti, V, Nb, Ta, Mo or W, the gap in r²SCAN is typically 0 to 15% below the measured edge of absorption, by our tests."], "caution": "Some of these results are doubtful; see the notes after them.", "structure": {"cell": {"a": 6.99, "b": 10.966, "c": 5.06, "beta": 130.65}, "sites": [["Y", "4e", 0, 0.1314, 0.25], ["Ta", "4e", 0, 0.6018, 0.25], ["O", "8f", 0.1575, 0.2903, 0.6607], ["O", "8f", 0.2426, 0.4686, 0.2118]], "relaxed_in": "r²SCAN", "starting_structure": "a calculated one from the Materials Project"}, "values": {"conductivity_W_per_m_K": 3.1, "conductivity_by_axis_W_per_m_K": {"a": 3.4, "b": 2.5, "c": 3.4}, "principal_conductivities_W_per_m_K": [2.5, 3.2, 3.5], "isotopically_pure_conductivity_W_per_m_K": 3.1, "conductivity_in_100_nm_grains_W_per_m_K": 2.6, "conductivity_by_axis_within_one_100_nm_grain_W_per_m_K": {"a": 2.9, "b": 2.1, "c": 3.0}, "frequency_below_which_heat_is_carried_in_100_nm_grains_cm-1": {"50%": 88, "90%": 423}, "percent_of_heat_by_the_lowest_three_branches_in_100_nm_grains": 59, "lattice_thermal_diffusivity_mm2_per_s": 0.98, "isochoric_heat_capacity_MJ_per_m3_K": 3.11, "heat_carriers": {"median_free_path_nm": 8.3, "median_speed_km_per_s": 2.9, "median_lifetime_ps": 2.6, "percent_of_heat_capacity_that_carries_half_the_heat": 1.2}, "frequency_below_which_heat_is_carried_cm-1": {"50%": 75, "90%": 392}, "percent_of_heat_by_frequency_cm-1": {"0 to 100": 62, "100 to 200": 17, "200 to 300": 6, "300 to 400": 5, "400 to 500": 3, "500 to 600": 2, "over 600": 5}, "percent_of_heat_by_branch": {"1": 16, "2": 26, "3": 23, "4": 2, "5": 2, "6": 3, "7 to 36": 27}, "modes_that_carry_the_most_heat": [{"branch": 3, "at": "q = (0, 0, 1/11)", "equivalent_wavevectors": 2, "frequency_cm-1": 48, "speed_km_per_s": 5.9, "lifetime_ps": 13, "percent_of_heat": 2.7}, {"branch": 3, "at": "q = (0, 1/5, 0)", "equivalent_wavevectors": 2, "frequency_cm-1": 34, "speed_km_per_s": 5.4, "lifetime_ps": 20, "percent_of_heat": 2.6}, {"branch": 2, "at": "q = (1/7, 0, −1/11)", "equivalent_wavevectors": 2, "frequency_cm-1": 27, "speed_km_per_s": 3.7, "lifetime_ps": 33, "percent_of_heat": 2.5}, {"branch": 3, "at": "q = (1/7, 0, 0)", "equivalent_wavevectors": 2, "frequency_cm-1": 56, "speed_km_per_s": 6.0, "lifetime_ps": 12, "percent_of_heat": 2.5}, {"branch": 2, "at": "q = (1/7, 1/5, −1/11)", "equivalent_wavevectors": 4, "frequency_cm-1": 32, "speed_km_per_s": 3.3, "lifetime_ps": 19, "percent_of_heat": 1.9}, {"branch": 3, "at": "q = (1/7, 1/5, 0)", "equivalent_wavevectors": 4, "frequency_cm-1": 62, "speed_km_per_s": 5.5, "lifetime_ps": 6.4, "percent_of_heat": 1.8}, {"branch": 2, "at": "q = (0, 1/5, 1/11)", "equivalent_wavevectors": 4, "frequency_cm-1": 32, "speed_km_per_s": 3.1, "lifetime_ps": 19, "percent_of_heat": 1.8}, {"branch": 3, "at": "q = (0, 1/5, 1/11)", "equivalent_wavevectors": 4, "frequency_cm-1": 56, "speed_km_per_s": 5.3, "lifetime_ps": 6.0, "percent_of_heat": 1.6}], "heat_capacity_weighted_anharmonic_linewidth_percent_of_frequency": 4.7, "cubic_forces_at_classical_thermal_displacements_percent_of_harmonic": 20, "four_phonon_percent_of_heat_carrying_phonons_scattering": 11, "tunnelling_percent_of_conductivity": 20}, "ground_state": {"method": "r²SCAN", "program": "dft", "energy_above_hull_meV_per_atom": 0, "magnetic_order": "none"}, "notes_on_the_results": {"notes": ["The direction of the lowest principal value lies along b.", "The conductivity would be 10% higher without four-phonon scattering, and unchanged in the relaxation-time approximation.", "Our own correction for the longest sound waves, which phono3py's mesh samples poorly, gives 10% of the conductivity.", "Tunnelling isn't calculated again for the mean values without four-phonon scattering, with one isotope of each element and in grains, but is held at 0.60 W/(m K).", "By the fitted force constants, the lowest optical mode at Γ is 115 cm⁻¹, moving the atoms mostly along b, with 71% of its kinetic energy on Ta, 16% on Y and 13% on O; and the lowest mode of the waves that double the cell, at the zone-boundary point q = (1, 0, 0) ≡ (0, 1, 0), is 68 cm⁻¹, with 70% of its kinetic energy on Ta, 16% on Y and 14% on O (12% on O2).", "At 600 K its phonons are strongly damped. Heat then also shifts their frequencies, which is left out, and can change the value by a third or more.", "A separate calculation of its harmonic spectrum, by frozen waves, found no imaginary mode at its own wavevectors."]}, "run_times": {"this_property": ["Drawing of randomly displaced supercells: 2 s on 4 vCPUs (AMD EPYC).", "r²SCAN single point, 108 runs: from 8 s (36 atoms, 4 k-points) to 32 s (60 atoms, 6 k-points) on 4 vCPUs (AMD EPYC), summing to 32 min.", "r²SCAN single point, 14 runs (60 atoms): from 9 s to 13 s (both of those: 2×2×2 k-mesh) on 16 vCPUs (AMD EPYC), summing to 2.5 min.", "r²SCAN DFPT permittivity and Born charges with their ground state (12 atoms, 75 k-points, further k-points of its own for the field's response): 6 s on 16 vCPUs (AMD EPYC).", "phono3py and FourPhonon, phonon Boltzmann transport with three-phonon scattering and randomly sampled four-phonon processes, after a fit of force constants to given forces (12 atoms, 770 three-phonon q-points): 6.9 min on 16 vCPUs (AMD EPYC).", "Together these used 4.7 vCPU-hours."]}}